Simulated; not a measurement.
{"formula": "Sc2TaCo9", "space_group": "R-3m", "property": "plasma frequency and Fermi velocity", "method": {"name": "r²SCAN", "program": "The DFT code and BoltzTraP2 26.3.1", "known_error": "In our tests on 28 metals, its plasma frequencies missed the measured ones by 13% in the median and were mostly too high, most of all in the magnets Fe and FeSn, at 1.7 and 2.6 times the measured."}, "notes": ["BoltzTraP2 interpolated the bands from 2480 irreducible k-points. The sums over the Fermi surface are at 300 K, without spin–orbit coupling. The plasma frequency is Drude's, unscreened. All electrons are taken to have one mean free path λ, which isn't calculated. Correlations that make electrons heavier are left out.", "These are the figures of the magnetic order that is given, and can change much with that order.", "The remaining notes are on the crystal's structure and ground state.", "r²SCAN puts the magnetic metals Cr, Fe and Co too low in energy beside many of their compounds, so one that has been made can seem unstable, most of all where that element is among its competing phases.", "r²SCAN can give a metal moments that are too large, or that the real one lacks, and can choose the wrong order."], "values": {"plasma_frequency_eV": 3.1, "rms_fermi_velocity_1e5_m_per_s": 2.06, "resistivity_times_mean_free_path_1e-16_ohm_m2": 13.1, "lowest_plasma_frequency_eV": 3.04, "highest_plasma_frequency_eV": 3.22, "resistivity_times_mean_free_path_along_best_axis_1e-16_ohm_m2": 12.8, "resistivity_times_mean_free_path_along_worst_axis_1e-16_ohm_m2": 13.7, "spin_polarisation_of_current_percent": 44}, "structure": {"cell": {"a": 4.748, "c": 23.711}, "sites": [["Sc", "6c", 0, 0, 0.1407], ["Ta", "3a", 0, 0, 0], ["Co", "3b", 0, 0, 0.5], ["Co", "6c", 0, 0, 0.3337], ["Co", "18h", 0.166, 0.834, 0.2512]], "relaxed_in": "r²SCAN", "starting_structure": "a calculated one from the Alexandria database"}, "ground_state": {"method": "r²SCAN", "program": "dft", "energy_above_hull_meV_per_atom": 87, "magnetic_order": "ferromagnetic"}, "notes_on_the_results": {"notes": ["The plasma frequency is 3.04 eV in the ab plane and 3.22 along c, with a root mean square of 3.10.", "The resistivity times λ is 12.8 × 10⁻¹⁶ Ω m² in the ab plane and 13.7 along c, with a harmonic mean of 13.1.", "The mean plasma frequency is 2.63 eV for the majority spin and 1.64 eV for the minority spin, which add in squares. In these sums the two spins have 0.24 and 0.87 states per eV and atom, with root-mean-square velocities of 3.73 and 1.23 × 10⁵ m/s. With one relaxation time, the current's spin polarisation is 44%, in favour of the majority spin."]}, "run_times": {"this_property": ["r²SCAN single point with band energies, 18 runs (12 atoms, 784 k-points, spin-polarised): from 21 s (bands at 144 k-points) to 2.4 min (bands at 355 k-points) on 16 vCPUs, summing to 19 min.", "BoltzTraP2, band interpolation and Boltzmann transport, 5 runs (12 atoms): from 7 s (21 bands, 58 irreducible k-points) to 43 s (22 bands, 2,480 irreducible k-points) on 4 vCPUs (AMD EPYC), summing to 80 s.", "Together these used 5.1 vCPU-hours."]}}